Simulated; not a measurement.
{"material": "LaGe on BAs(001)", "family": "metallic compounds on III–V and II–VI semiconductors", "design": {"semiconductor": "BAs", "face": "(001)", "contact": "LaGe"}, "name": "LaGe on BAs(001)", "semiconductor": "BAs", "semiconductor_face": "(001)", "contact": "LaGe", "contact_structure": "relaxed from COD 7222537", "contact_space_group": "Cmcm", "spin": "none, so any magnetic order is left out", "terminating_element": null, "segregated_element": null, "method": "Periodic cells of alternating semiconductor and contact, each with two interfaces and its own orientation of the contact, which takes the strain. The learned potential PET-MAD chose each cell's endings and arrangement. Our DFT code then relaxed all but the semiconductor's middle in r²SCAN (PAW, 480 eV). A barrier joins r²SCAN's Fermi level to the bulk's HSE06 band edges through the electrostatic potential in that middle, with spin–orbit coupling in the valence edge. It and the interface energy are means of the cell's two interfaces. The interface energy is against the bulk semiconductor and the strained contact, whose strain energy is the learned potential's, at the chemical potentials given, which are in the middle of any range that is left free, and against the pure element for any added atoms. That with no reservoir has each cell at the potentials that favour it least, of those that the two crystals allow. A relaxation has settled once its forces are under 0.12 eV/Å and the next step promises under 0.03 eV, or once they are under 0.35 eV/Å and two steps have gained under 0.03 eV.", "check_against_measurements": {"summary": "This method failed its comparison with measurements on such contacts. Against 47 published barriers of cleanly laid contacts on III–V crystals, nearly all pure metals and two on an antimony-covered face, it was 0.30 eV off (root mean square), and 0.19 eV too low on average. The difference between two contacts on one crystal was 0.22 eV off, which is worse than the 0.17 eV of predicting none, though the difference between two semiconductors under one metal did beat that. These compounds, the ordered alloys and interface energies are unchecked. So these values are this method's, and aren't known to be a real contact's.", "properties": {}}, "notes": ["arsenic's chemical potential is against its layers as r²SCAN relaxed them, which lie much further apart than in grey arsenic", "every interface is clean and at 0 K; the search lets the outer 3 to 4 Å of each crystal mix, which for a reactive metal can take up most or all of the contact, as that may be only 11 Å thick", "the search is short and can miss the lowest arrangement, and the barriers have no image lowering or band bending", "the k-mesh is shifted to leave out the zone's centre, so states at a band's very edge aren't sampled; a negative barrier means that the Fermi level lies in the band, and its size is rough", "VASP supplied the band edges' small steps from the k-mesh to the true extrema, and the spin–orbit shift"], "caution": "Some of these results are doubtful; see the notes after them.", "electron_barrier_eV": 1.08, "hole_barrier_eV": 0.68, "hse06_band_gap_eV": 1.76, "interface_energy_J_per_m2": -0.24, "interface_energy_with_no_reservoir_J_per_m2": 0.29, "values_are": "means over the cells", "cells_without_a_result": 0, "barrier_standard_error_eV": 0.1, "barrier_standard_error_is": "from the 0.14 eV by which such a contact's cells usually scatter", "chemical_potentials_against_the_elements_eV": {"B": -0.1, "As": -0.1, "La": -0.95, "Ge": -0.95}, "cells": [{"contact_face": "(001)", "contact_strains_percent": [4.4, 3.5], "area_angstrom2": 68.7, "formula": "As55B48Ge16La20", "electron_barrier_eV": 1.14, "hole_barrier_eV": 0.62, "interface_energy_J_per_m2": -0.41, "k_mesh": [4, 4, 1], "largest_force_eV_per_angstrom": 0.055, "relaxation_settled": true, "thickest_mixed_layer_angstrom": 2.1, "contact_atoms": 36, "contact_atoms_over_3.6_angstrom_from_the_semiconductors": 24, "structure_from_the_learned_potential": {"lattice_angstrom": [[3.384, 6.769, 0.0], [-6.769, 6.769, 0.0], [-3.132, 0.366, 36.796]], "species": ["La", "La", "La", "La", "Ge", "Ge", "Ge", "Ge", "La", "La", "La", "La", "As", "As", "As", "As", "As", "As", "B", "B", "B", "B", "B", "B", "As", "As", "As", "As", "As", "As", "B", "B", "B", "B", "B", "B", "As", "As", "As", "As", "As", "As", "B", "B", "B", "B", "B", "B", "As", "As", "As", "As", "As", "As", "B", "B", "B", "B", "B", "B", "As", "As", "As", "As", "As", "As", "B", "B", "B", "B", "B", "B", "As", "As", "As", "As", "As", "As", "B", "B", "B", "B", "B", "B", "As", "As", "As", "As", "As", "As", "B", "B", "B", "B", "B", "B", "As", "As", "As", "As", "As", "As", "B", "B", "B", "B", "B", "B", "As", "As", "As", "As", "As", "As", "La", "La", "La", "La", "Ge", "Ge", "As", "Ge", "Ge", "La", "La", "La", "La", "Ge", "Ge", "Ge", "Ge", "La", "La", "La", "La", "Ge", "Ge", "Ge", "Ge"], "cartesian_positions_angstrom": [[0.32, 8.679, -14.434], [-3.067, 12.063, -14.433], [-0.354, 4.637, -14.395], [-3.731, 8.012, -14.398], [-3.465, 4.928, -13.113], [-0.079, 1.549, -13.11], [-4.954, 10.169, -12.456], [-1.564, 6.787, -12.461], [-1.856, 9.75, -11.178], [1.529, 6.364, -11.177], [-1.377, 3.687, -10.904], [-4.762, 7.073, -10.904], [-3.415, 5.049, -9.074], [-0.031, 1.663, -9.073], [0.02, 8.187, -9.004], [-3.364, 11.572, -9.004], [-3.383, 8.79, -8.878], [0.002, 5.406, -8.878], [1.711, 8.43, -7.793], [-5.121, 8.473, -7.796], [-1.673, 11.816, -7.793], [-1.736, 5.088, -7.796], [1.71, 5.089, -7.756], [-1.675, 8.474, -7.756], [-1.692, 3.381, -6.606], [-5.076, 6.766, -6.606], [-1.737, 6.772, -6.568], [1.648, 3.387, -6.568], [-1.646, 10.155, -6.552], [1.737, 6.77, -6.552], [-6.746, 6.775, -5.375], [-0.021, 3.389, -5.379], [-0.001, 6.766, -5.402], [-3.361, 3.39, -5.375], [-3.405, 6.773, -5.379], [-3.385, 10.15, -5.402], [0.003, 1.696, -4.184], [-0.006, 5.082, -4.191], [0.005, 8.46, -4.192], [-3.382, 5.08, -4.184], [-3.391, 8.466, -4.191], [-3.379, 11.844, -4.192], [-5.077, 5.077, -2.992], [-5.077, 8.461, -2.992], [1.692, 5.077, -2.992], [-1.692, 1.692, -2.992], [-1.692, 5.077, -2.992], [-1.692, 8.461, -2.992], [-5.077, 6.769, -1.795], [-5.077, 10.154, -1.795], [1.692, 6.769, -1.795], [-1.692, 3.384, -1.795], [-1.692, 6.769, -1.795], [-1.692, 10.154, -1.795], [-3.384, 3.384, -0.598], [-3.384, 6.769, -0.598], [-3.384, 10.154, -0.598], [-6.769, 6.769, -0.598], [0.0, 3.384, -0.598], [0.0, 6.769, -0.598], [-3.384, 5.077, 0.598], [-3.384, 8.461, 0.598], [-3.384, 11.846, 0.598], [0.0, 1.692, 0.598], [0.0, 5.077, 0.598], [0.0, 8.461, 0.598], [-1.692, 1.692, 1.795], [-1.692, 5.077, 1.795], [-1.692, 8.461, 1.795], [-5.077, 5.077, 1.795], [-5.077, 8.461, 1.795], [1.692, 5.077, 1.795], [-1.692, 3.384, 2.992], [-1.692, 6.769, 2.992], [-1.692, 10.154, 2.992], [-5.077, 6.769, 2.992], [-5.077, 10.154, 2.992], [1.692, 6.769, 2.992], [-6.77, 6.776, 4.185], [-0.006, 3.393, 4.191], [-0.001, 6.767, 4.191], [-3.38, 3.374, 4.19], [-3.384, 6.759, 4.186], [-3.385, 10.153, 4.182], [-0.016, 1.705, 5.385], [-0.011, 5.084, 5.4], [0.008, 8.452, 5.394], [-3.371, 5.06, 5.387], [-3.382, 8.455, 5.37], [-3.386, 11.852, 5.373], [-5.081, 8.492, 6.549], [-1.687, 11.813, 6.556], [-1.696, 8.423, 6.571], [1.696, 5.114, 6.574], [-1.692, 1.699, 6.622], [-1.701, 5.062, 6.629], [-5.074, 6.772, 7.675], [1.694, 3.438, 7.736], [-1.691, 10.093, 7.743], [-1.699, 6.76, 7.816], [1.682, 6.782, 7.818], [-1.696, 3.374, 7.855], [-3.382, 10.145, 8.927], [-6.717, 6.766, 8.932], [-3.446, 6.793, 8.948], [0.055, 3.421, 9.001], [-0.058, 10.094, 9.019], [-0.016, 6.761, 9.056], [-3.715, 5.09, 10.074], [0.384, 1.686, 10.082], [-3.121, 11.834, 10.117], [-3.674, 8.496, 10.187], [0.01, 5.08, 10.293], [-0.073, 8.413, 10.317], [2.098, 6.923, 12.068], [-2.018, 6.449, 12.191], [-1.568, 10.439, 12.302], [1.25, 3.18, 12.469], [-1.98, 3.084, 12.858], [-4.908, 6.965, 13.701], [-0.742, 4.556, 14.274], [-0.097, 8.434, 14.441], [-3.306, 11.947, 14.522], [-0.26, 1.668, 15.594], [-3.479, 4.888, 15.642], [-2.923, 8.981, 15.795], [0.752, 5.816, 16.172], [0.079, 8.693, 17.086], [-3.162, 11.976, 17.155], [-1.244, 3.867, 17.854], [-4.682, 7.185, 17.718], [2.397, 7.516, 19.108], [-0.996, 10.859, 19.118], [-1.72, 6.798, 19.106], [1.694, 3.372, 19.108], [-1.237, 3.86, 20.392], [-4.62, 7.239, 20.326], [0.098, 8.572, 21.094], [-3.299, 11.953, 21.088]]}, "structure_relaxed_in_r2scan": {"lattice_angstrom": [[3.384, 6.769, 0.0], [-6.769, 6.769, 0.0], [-3.148, 0.344, 36.844]], "species": ["La", "La", "La", "La", "Ge", "Ge", "Ge", "Ge", "La", "La", "La", "La", "As", "As", "As", "As", "As", "As", "B", "B", "B", "B", "B", "B", "As", "As", "As", "As", "As", "As", "B", "B", "B", "B", "B", "B", "As", "As", "As", "As", "As", "As", "B", "B", "B", "B", "B", "B", "As", "As", "As", "As", "As", "As", "B", "B", "B", "B", "B", "B", "As", "As", "As", "As", "As", "As", "B", "B", "B", "B", "B", "B", "As", "As", "As", "As", "As", "As", "B", "B", "B", "B", "B", "B", "As", "As", "As", "As", "As", "As", "B", "B", "B", "B", "B", "B", "As", "As", "As", "As", "As", "As", "B", "B", "B", "B", "B", "B", "As", "As", "As", "As", "As", "As", "La", "La", "La", "La", "Ge", "Ge", "As", "Ge", "Ge", "La", "La", "La", "La", "Ge", "Ge", "Ge", "Ge", "La", "La", "La", "La", "Ge", "Ge", "Ge", "Ge"], "cartesian_positions_angstrom": [[0.346, 8.705, -14.458], [-3.057, 12.093, -14.47], [-0.297, 4.662, -14.418], [-3.679, 8.037, -14.432], [-3.47, 4.918, -13.177], [-0.08, 1.531, -13.162], [-4.907, 10.178, -12.466], [-1.518, 6.804, -12.468], [-1.861, 9.74, -11.224], [1.515, 6.366, -11.238], [-1.351, 3.71, -10.958], [-4.745, 7.103, -10.954], [-3.422, 5.023, -9.077], [-0.037, 1.644, -9.071], [0.014, 8.2, -8.994], [-3.371, 11.59, -8.993], [-3.378, 8.795, -8.884], [0.009, 5.407, -8.885], [1.704, 8.419, -7.796], [-5.12, 8.48, -7.81], [-1.68, 11.805, -7.798], [-1.735, 5.095, -7.813], [1.706, 5.084, -7.761], [-1.679, 8.47, -7.762], [-1.692, 3.378, -6.609], [-5.075, 6.764, -6.609], [-1.739, 6.771, -6.571], [1.647, 3.387, -6.568], [-1.65, 10.15, -6.55], [1.734, 6.765, -6.549], [-6.746, 6.773, -5.372], [-0.022, 3.386, -5.376], [-0.004, 6.761, -5.398], [-3.361, 3.388, -5.372], [-3.406, 6.769, -5.376], [-3.387, 10.146, -5.396], [0.002, 1.694, -4.18], [-0.008, 5.078, -4.186], [0.005, 8.456, -4.19], [-3.382, 5.078, -4.18], [-3.393, 8.462, -4.186], [-3.38, 11.841, -4.189], [-5.077, 5.077, -2.992], [-5.077, 8.461, -2.992], [1.692, 5.077, -2.992], [-1.692, 1.692, -2.992], [-1.692, 5.077, -2.992], [-1.692, 8.461, -2.992], [-5.077, 6.769, -1.795], [-5.077, 10.154, -1.795], [1.692, 6.769, -1.795], [-1.692, 3.384, -1.795], [-1.692, 6.769, -1.795], [-1.692, 10.154, -1.795], [-3.384, 3.384, -0.598], [-3.384, 6.769, -0.598], [-3.384, 10.154, -0.598], [-6.769, 6.769, -0.598], [0.0, 3.384, -0.598], [0.0, 6.769, -0.598], [-3.384, 5.077, 0.598], [-3.384, 8.461, 0.598], [-3.384, 11.846, 0.598], [0.0, 1.692, 0.598], [0.0, 5.077, 0.598], [0.0, 8.461, 0.598], [-1.692, 1.692, 1.795], [-1.692, 5.077, 1.795], [-1.692, 8.461, 1.795], [-5.077, 5.077, 1.795], [-5.077, 8.461, 1.795], [1.692, 5.077, 1.795], [-1.692, 3.384, 2.992], [-1.692, 6.769, 2.992], [-1.692, 10.154, 2.992], [-5.077, 6.769, 2.992], [-5.077, 10.154, 2.992], [1.692, 6.769, 2.992], [-6.769, 6.777, 4.184], [-0.004, 3.394, 4.189], [-0.001, 6.767, 4.191], [-3.382, 3.372, 4.187], [-3.385, 6.758, 4.184], [-3.385, 10.153, 4.179], [-0.014, 1.708, 5.38], [-0.012, 5.084, 5.398], [0.005, 8.451, 5.393], [-3.377, 5.057, 5.38], [-3.384, 8.456, 5.364], [-3.388, 11.85, 5.368], [-5.08, 8.489, 6.544], [-1.691, 11.813, 6.55], [-1.701, 8.423, 6.565], [1.697, 5.114, 6.569], [-1.69, 1.702, 6.613], [-1.709, 5.059, 6.616], [-5.078, 6.769, 7.676], [1.694, 3.436, 7.737], [-1.7, 10.096, 7.743], [-1.707, 6.753, 7.803], [1.688, 6.785, 7.811], [-1.697, 3.376, 7.855], [-3.389, 10.149, 8.93], [-6.705, 6.765, 8.943], [-3.454, 6.787, 8.949], [0.055, 3.418, 9.008], [-0.059, 10.1, 9.022], [-0.019, 6.755, 9.036], [-3.722, 5.089, 10.082], [0.384, 1.687, 10.089], [-3.127, 11.826, 10.13], [-3.677, 8.497, 10.169], [0.04, 5.086, 10.286], [-0.102, 8.403, 10.292], [2.091, 6.943, 12.132], [-2.009, 6.46, 12.185], [-1.503, 10.382, 12.306], [1.26, 3.177, 12.499], [-1.962, 3.078, 12.914], [-4.857, 7.003, 13.69], [-0.729, 4.61, 14.222], [-0.063, 8.424, 14.478], [-3.242, 11.979, 14.533], [-0.209, 1.684, 15.632], [-3.446, 4.882, 15.654], [-2.921, 8.978, 15.78], [0.765, 5.822, 16.162], [0.08, 8.678, 17.112], [-3.144, 11.974, 17.14], [-1.224, 3.894, 17.859], [-4.661, 7.187, 17.746], [2.384, 7.526, 19.08], [-0.993, 10.859, 19.12], [-1.683, 6.834, 19.103], [1.744, 3.384, 19.103], [-1.256, 3.83, 20.385], [-4.641, 7.208, 20.329], [0.14, 8.617, 21.089], [-3.272, 11.995, 21.099]]}}, {"contact_face": "(130)", "contact_strains_percent": [4.0, -0.1], "area_angstrom2": 68.7, "formula": "As55B48Ge12La16", "electron_barrier_eV": 1.02, "hole_barrier_eV": 0.75, "interface_energy_J_per_m2": -0.07, "rough_electron_barriers_at_the_semiconductors_upper_and_lower_faces_from_the_field_in_its_middle_eV": [0.89, 1.14], "k_mesh": [4, 4, 1], "largest_force_eV_per_angstrom": 0.109, "relaxation_settled": true, "thickest_mixed_layer_angstrom": 1.8, "contact_atoms": 28, "contact_atoms_over_3.6_angstrom_from_the_semiconductors": 18, "structure_from_the_learned_potential": {"lattice_angstrom": [[6.769, 0.0, 0.0], [0.0, 10.154, 0.0], [-3.248, 0.376, 33.796]], "species": ["La", "Ge", "Ge", "La", "Ge", "Ge", "As", "La", "La", "La", "La", "As", "As", "As", "As", "As", "As", "B", "B", "B", "B", "B", "B", "As", "As", "As", "As", "As", "As", "B", "B", "B", "B", "B", "B", "As", "As", "As", "As", "As", "As", "B", "B", "B", "B", "B", "B", "As", "As", "As", "As", "As", "As", "B", "B", "B", "B", "B", "B", "As", "As", "As", "As", "As", "As", "B", "B", "B", "B", "B", "B", "As", "As", "As", "As", "As", "As", "B", "B", "B", "B", "B", "B", "As", "As", "As", "As", "As", "As", "B", "B", "B", "B", "B", "B", "As", "As", "As", "As", "As", "As", "B", "B", "B", "B", "B", "B", "As", "As", "As", "As", "As", "As", "La", "La", "La", "La", "Ge", "Ge", "Ge", "Ge", "La", "La", "La", "Ge", "Ge", "La", "La", "Ge", "Ge", "La"], "cartesian_positions_angstrom": [[1.645, 7.522, -14.49], [0.332, 0.09, -14.166], [2.923, 0.323, -13.849], [1.476, 3.221, -13.701], [6.387, 5.83, -12.95], [3.638, 5.815, -12.937], [6.153, 1.314, -12.349], [5.078, 8.532, -11.96], [5.041, 3.727, -11.195], [1.668, 0.435, -10.715], [1.666, 6.353, -10.578], [3.429, 8.463, -9.205], [6.735, 8.509, -9.201], [3.42, 2.111, -8.906], [6.75, 2.097, -8.878], [6.741, 4.645, -8.84], [3.395, 4.663, -8.834], [1.698, 8.474, -7.984], [5.082, 8.475, -7.917], [1.704, 1.788, -7.726], [1.685, 4.989, -7.695], [5.08, 1.787, -7.691], [5.071, 4.979, -7.661], [1.69, 6.793, -6.668], [1.7, 10.148, -6.674], [5.08, 6.791, -6.655], [5.076, 10.147, -6.653], [1.694, 3.377, -6.422], [5.074, 3.375, -6.402], [3.384, -0.004, -5.438], [3.382, 3.382, -5.281], [3.384, 6.781, -5.441], [0.005, -0.004, -5.443], [0.002, 3.38, -5.284], [0.002, 6.78, -5.437], [3.38, 1.665, -4.174], [3.381, 5.107, -4.178], [3.381, 8.464, -4.214], [0.005, 1.664, -4.175], [0.005, 5.105, -4.178], [0.005, 8.465, -4.215], [5.077, 8.461, -2.992], [5.077, 1.692, -2.992], [5.077, 5.077, -2.992], [1.692, 8.461, -2.992], [1.692, 1.692, -2.992], [1.692, 5.077, -2.992], [5.077, 0.0, -1.795], [5.077, 3.384, -1.795], [5.077, 6.769, -1.795], [1.692, 0.0, -1.795], [1.692, 3.384, -1.795], [1.692, 6.769, -1.795], [0.0, 6.769, -0.598], [0.0, 0.0, -0.598], [0.0, 3.384, -0.598], [3.384, 6.769, -0.598], [3.384, 0.0, -0.598], [3.384, 3.384, -0.598], [0.0, 8.461, 0.598], [0.0, 1.692, 0.598], [0.0, 5.077, 0.598], [3.384, 8.461, 0.598], [3.384, 1.692, 0.598], [3.384, 5.077, 0.598], [1.692, 5.077, 1.795], [1.692, 8.461, 1.795], [1.692, 1.692, 1.795], [5.077, 5.077, 1.795], [5.077, 8.461, 1.795], [5.077, 1.692, 1.795], [1.692, 6.769, 2.992], [1.692, 0.0, 2.992], [1.692, 3.384, 2.992], [5.077, 6.769, 2.992], [5.077, 0.0, 2.992], [5.077, 3.384, 2.992], [3.371, 3.378, 4.187], [3.374, 6.767, 4.189], [3.37, 0.005, 4.185], [0.013, 3.377, 4.187], [0.009, 6.767, 4.189], [0.013, 0.004, 4.185], [3.366, 5.064, 5.378], [3.365, 8.473, 5.374], [3.365, 1.69, 5.398], [0.018, 5.064, 5.378], [0.019, 8.473, 5.374], [0.018, 1.689, 5.398], [5.076, 8.488, 6.512], [5.076, 5.056, 6.522], [5.076, 1.683, 6.545], [1.691, 8.464, 6.618], [1.691, 5.071, 6.625], [1.691, 1.683, 6.661], [5.076, 6.782, 7.61], [5.075, 3.364, 7.712], [5.076, 0.006, 7.722], [1.691, 6.771, 7.831], [1.69, 3.401, 7.873], [1.69, 10.125, 7.871], [3.488, 6.773, 8.888], [6.662, 6.772, 8.89], [3.462, 3.385, 9.006], [6.686, 3.385, 9.006], [6.702, 10.14, 9.016], [3.446, 10.14, 9.015], [3.808, 5.167, 10.125], [6.336, 5.166, 10.129], [3.779, 8.384, 10.158], [6.371, 8.384, 10.16], [6.561, 1.669, 10.241], [3.588, 1.669, 10.24], [1.69, 3.666, 11.507], [1.69, 9.841, 11.708], [5.074, 1.517, 12.978], [5.076, 7.295, 13.134], [3.765, 4.242, 13.777], [6.388, 4.238, 13.789], [0.277, 9.526, 14.5], [3.107, 9.512, 14.504], [1.694, 6.485, 14.473], [1.677, 2.272, 15.102], [5.07, 4.643, 16.426], [6.379, 7.582, 16.411], [3.772, 7.6, 16.424], [5.074, 0.518, 16.75], [1.653, 9.645, 17.588], [0.396, 2.552, 18.001], [3.011, 2.643, 17.81], [1.703, 5.502, 18.254]]}, "structure_relaxed_in_r2scan": {"lattice_angstrom": [[6.769, 0.0, 0.0], [0.0, 10.154, 0.0], [-3.258, 0.462, 33.958]], "species": ["La", "Ge", "Ge", "La", "Ge", "Ge", "As", "La", "La", "La", "La", "As", "As", "As", "As", "As", "As", "B", "B", "B", "B", "B", "B", "As", "As", "As", "As", "As", "As", "B", "B", "B", "B", "B", "B", "As", "As", "As", "As", "As", "As", "B", "B", "B", "B", "B", "B", "As", "As", "As", "As", "As", "As", "B", "B", "B", "B", "B", "B", "As", "As", "As", "As", "As", "As", "B", "B", "B", "B", "B", "B", "As", "As", "As", "As", "As", "As", "B", "B", "B", "B", "B", "B", "As", "As", "As", "As", "As", "As", "B", "B", "B", "B", "B", "B", "As", "As", "As", "As", "As", "As", "B", "B", "B", "B", "B", "B", "As", "As", "As", "As", "As", "As", "La", "La", "La", "La", "Ge", "Ge", "Ge", "Ge", "La", "La", "La", "Ge", "Ge", "La", "La", "Ge", "Ge", "La"], "cartesian_positions_angstrom": [[1.632, 7.457, -14.619], [0.381, 0.031, -14.178], [2.927, 0.268, -13.929], [1.494, 3.225, -13.782], [6.329, 5.816, -12.994], [3.67, 5.802, -12.994], [6.175, 1.357, -12.431], [5.075, 8.57, -12.052], [5.039, 3.696, -11.238], [1.671, 0.419, -10.839], [1.656, 6.385, -10.664], [3.419, 8.496, -9.187], [6.744, 8.522, -9.18], [3.408, 2.089, -8.927], [6.752, 2.065, -8.893], [6.741, 4.649, -8.87], [3.394, 4.686, -8.866], [1.697, 8.482, -7.958], [5.078, 8.479, -7.928], [1.696, 1.791, -7.726], [1.687, 4.987, -7.708], [5.074, 1.785, -7.71], [5.072, 4.979, -7.684], [1.691, 6.79, -6.659], [1.697, 10.154, -6.654], [5.08, 6.784, -6.664], [5.073, 10.154, -6.654], [1.694, 3.38, -6.436], [5.071, 3.375, -6.423], [3.385, 0.001, -5.428], [3.38, 3.385, -5.282], [3.387, 6.774, -5.436], [0.0, 0.003, -5.433], [0.002, 3.382, -5.287], [-0.001, 6.776, -5.434], [3.382, 1.667, -4.171], [3.384, 5.106, -4.175], [3.385, 8.463, -4.215], [0.001, 1.666, -4.172], [0.001, 5.104, -4.177], [-0.0, 8.464, -4.216], [5.077, 8.461, -2.992], [5.077, 1.692, -2.992], [5.077, 5.077, -2.992], [1.692, 8.461, -2.992], [1.692, 1.692, -2.992], [1.692, 5.077, -2.992], [5.077, 0.0, -1.795], [5.077, 3.384, -1.795], [5.077, 6.769, -1.795], [1.692, 0.0, -1.795], [1.692, 3.384, -1.795], [1.692, 6.769, -1.795], [0.0, 6.769, -0.598], [0.0, 0.0, -0.598], [0.0, 3.384, -0.598], [3.384, 6.769, -0.598], [3.384, 0.0, -0.598], [3.384, 3.384, -0.598], [0.0, 8.461, 0.598], [0.0, 1.692, 0.598], [0.0, 5.077, 0.598], [3.384, 8.461, 0.598], [3.384, 1.692, 0.598], [3.384, 5.077, 0.598], [1.692, 5.077, 1.795], [1.692, 8.461, 1.795], [1.692, 1.692, 1.795], [5.077, 5.077, 1.795], [5.077, 8.461, 1.795], [5.077, 1.692, 1.795], [1.692, 6.769, 2.992], [1.692, 0.0, 2.992], [1.692, 3.384, 2.992], [5.077, 6.769, 2.992], [5.077, 0.0, 2.992], [5.077, 3.384, 2.992], [3.37, 3.379, 4.188], [3.376, 6.767, 4.188], [3.37, 0.005, 4.185], [0.014, 3.378, 4.188], [0.008, 6.767, 4.188], [0.015, 0.005, 4.184], [3.368, 5.067, 5.381], [3.368, 8.47, 5.371], [3.365, 1.69, 5.393], [0.016, 5.066, 5.38], [0.016, 8.471, 5.371], [0.019, 1.689, 5.393], [5.076, 8.491, 6.512], [5.077, 5.052, 6.527], [5.076, 1.686, 6.542], [1.691, 8.458, 6.607], [1.692, 5.075, 6.623], [1.692, 1.686, 6.65], [5.077, 6.783, 7.618], [5.077, 3.354, 7.733], [5.076, 0.016, 7.732], [1.691, 6.775, 7.832], [1.692, 3.398, 7.862], [1.691, 10.119, 7.85], [3.491, 6.77, 8.898], [6.662, 6.77, 8.901], [3.464, 3.381, 9.008], [6.689, 3.383, 9.009], [6.704, 10.148, 9.007], [3.447, 10.147, 9.007], [3.812, 5.153, 10.125], [6.334, 5.154, 10.13], [3.793, 8.395, 10.159], [6.361, 8.398, 10.16], [6.626, 1.666, 10.257], [3.527, 1.663, 10.258], [1.692, 3.634, 11.544], [1.694, 9.908, 11.711], [5.072, 1.464, 12.943], [5.076, 7.23, 13.308], [3.805, 4.199, 13.755], [6.361, 4.186, 13.79], [0.331, 9.513, 14.585], [3.064, 9.508, 14.576], [1.691, 6.511, 14.451], [1.682, 2.273, 15.162], [5.041, 4.602, 16.484], [6.354, 7.608, 16.407], [3.778, 7.598, 16.444], [5.078, 0.568, 16.826], [1.678, 9.652, 17.684], [0.43, 2.601, 18.079], [2.989, 2.679, 17.873], [1.702, 5.575, 18.277]]}}], "notes_on_the_results": {"notes": ["in cells 1 and 2 the two interfaces together are rich in the semiconductor's anions, as the search could choose among a face's endings and add atoms; a real contact with fewer to draw on could have another barrier", "in all of its cells the two crystals have mixed, so the interface isn't abrupt: the barrier there is that of the mixed layer found, and not of the contact's own crystal and face, and the interface energy includes the heat of that reaction, as far as this thin cell and short search let it go", "the search could add or remove atoms at the chemical potentials given, as if from a reservoir, and the interface energy includes what that gained; had the two crystals been their only source, with pure elements left over, the same cells would give 0.29 J/m², or less if those elements reacted in turn"]}, "run_times": ["structure search with the learned potential PET-MAD, 2 runs (131 to 139 atoms): 446 to 500 s each on 16 vCPUs (Intel Xeon).", "r²SCAN relaxation in our DFT code, 2 runs (131 to 139 atoms): 104 to 125 s each on 16 vCPUs (AMD EPYC, Intel Xeon).", "r²SCAN single point in our DFT code (139 atoms): 1,140 s on 16 vCPUs (Intel Xeon).", "r²SCAN single point in our DFT code (131 atoms): 107 s on 16 vCPUs (AMD EPYC)."]}